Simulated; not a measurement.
{"material": "PbZr₀.₅Ti₀.₅O₃/LaScO₃ on GdScO₃(001)", "family": "junctions of perovskite oxides", "design": {"substrate": "GdScO3", "face": "001", "first": "PbZr0.5Ti0.5O3", "second": "LaScO3"}, "junction": "PbZr₀.₅Ti₀.₅O₃/LaScO₃ on GdScO₃(001)", "structure": "perovskite", "substrate": "GdScO₃", "face": "(001)", "method": {"program": "dft", "version": "0.2.0 for most permittivities and relaxations of superlattices", "settings": "PAW at 520 eV. Each layer is relaxed in r²SCAN as a strained bulk crystal. Its band edges are those of a dielectric-dependent hybrid, which is PBE0 with its share of exact exchange set once to the inverse of the layer's electronic permittivity in r²SCAN. r²SCAN adds the shifts from a finer k-mesh and from spin–orbit coupling. The potentials at the atoms of an r²SCAN superlattice line up the two layers, whose middles are held while the interfaces relax, and the barriers are the mean of its two interfaces'."}, "check_against_measurements": {"summary": "The barrier for holes was compared with five measured junctions (Schafranek et al., 2011; Treske et al., 2015; Baniecki et al., 2017; Kim et al., 2019; Hoffmann et al., 2026), which are too few for a verdict. Two of the five are photoemission values that their authors think 0.3 and 0.4 eV too small, and two more junctions were left out since laboratories disagree. Its mean error was 0.58 eV in a value, more than the measured values' mean size of 0.34 eV, and 0.43 eV in a change between two junctions, which beats predicting no change (0.73 eV) only through one of the five. Two barriers calculated as 1.1 eV were measured as 0.16 and 0.30 eV, and one calculated as −0.54 eV as 0.15 eV. HSE06, which hadn't been chosen beforehand, did better on the same five, with 0.37 eV in a value and 0.16 eV in a change. The barrier for electrons did worse than predicting no change, with a mean error of 1.2 eV on six junctions, whose values were derived from valence offsets and gaps, or from tunnelling fits that their authors call underestimates (Kim et al., 2017 and 2019; Cho et al., 2021). Alloys and the gaps are unchecked.", "properties": {"barrier for holes": {"bar": "missed, with too few cases, an error in a change of 0.43 eV, against a bar of 0.35 and 0.73 for predicting no change, and an error in a value of 0.58 eV, against a bar of 0.17", "least_change_taken_as_resolved": "0.75 eV"}}, "failed": {"barrier for electrons": "an error in a change of 0.83 eV, against a bar of 0.13 and 0.27 for predicting no change"}}, "warnings": "An alloy is one small ordered cell, the interfaces are undoped, and the atoms don't vibrate. Whether a layer could be grown, or would relax its strain, separate or take another structure, is untested. Each bulk layer keeps a centre of inversion, so a ferroelectric is calculated unpolarised. The superlattice's free planes can polarise. In five junctions with a titanate, barring their moves in the plane changed the r²SCAN line-up by up to 0.05 eV. Relaxed in the DFT code's r²SCAN, eleven alloys' lattice constants lay from 0.1% below to 0.8% above the interpolated ones, so an alloy's strains can be out by that much. Two B cations in equal amounts are in rock-salt order, whose gap may be far from a random alloy's. The layers share an AO plane at one interface and a BO₂ plane at the other, and the barriers are the mean of the two. Those planes leave no charge even where the cations' valences differ, so any electron gas is left out.", "definitions": "The barrier for electrons is the second layer's conduction edge less the first's, and that for holes is the first's valence edge less the second's. Of the four methods, the last is the result, and the only one that the check against measurements speaks of. The substrate only sets the lattice in the plane. Strain is positive under tension, against a lattice that in an alloy is interpolated linearly between calculated ones.", "barriers_from_the_first_layer_into_the_second_eV": {"r²SCAN": {"electrons": 1.743, "holes": 0.379}, "HSE06": {"electrons": 1.937, "holes": 0.671}, "dielectric-dependent hybrid": {"electrons": 2.146, "holes": 0.924}, "that hybrid with spin–orbit coupling": {"electrons": 2.198, "holes": 0.909}}, "calculated_alignment": "straddling (type I)", "layers": [{"material": "PbZr₀.₅Ti₀.₅O₃", "is_an_ordered_model_of_an_alloy": true, "strains_along_the_cell_vectors_in_the_plane_percent": [-1.82, -1.82], "principal_strains_in_the_plane_percent": [-1.82, -1.82], "strain_along_the_growth_percent": 2.02, "mean_bonds_A": {"Zr–O": 2.09, "Ti–O": 1.966}, "mean_B_O_B_angles_degrees": {"in the plane": 160.3, "across the plane": 170.9}, "electronic_permittivity_r2scan": 6.71, "share_of_exact_exchange": 0.149, "orbitals_of_the_edges_r2scan": {"valence": {"O 2p": 0.749, "Pb 6s": 0.242}, "conduction": {"O 2p": 0.016, "Zr 4d": 0.223, "Ti 3d": 0.736, "Pb 6p": 0.024}}, "gap_eV": {"r²SCAN": 2.37, "HSE06": 3.214, "dielectric-dependent hybrid": 3.139, "that hybrid with spin–orbit coupling": 3.102}, "structure_before_relaxing_A": {"symbols": ["O", "O", "O", "O", "O", "O", "O", "O", "O", "O", "O", "O", "Zr", "Ti", "Ti", "Zr", "Pb", "Pb", "Pb", "Pb"], "cell": [[5.601, 0.0, 0.0], [0.0, 5.601, 0.0], [0.0, 0.0, 8.157554]], "positions": [[1.260225, 1.540275, -0.203941], [4.060725, 1.260225, 0.203941], [1.540275, 4.340775, -0.203941], [4.340775, 4.060725, 0.203941], [0.280047, 0.0, 2.039388], [2.520453, 2.8005, 2.039388], [1.540275, 1.260225, 4.282718], [4.340775, 1.540275, 3.874836], [1.260225, 4.060725, 4.282718], [4.060725, 4.340775, 3.874836], [-0.280047, 0.0, 6.118165], [3.080547, 2.8005, 6.118165], [0.0, 0.0, 0.0], [2.8005, 2.8005, 0.0], [0.0, 0.0, 4.078777], [2.8005, 2.8005, 4.078777], [2.8005, 0.0, 2.039388], [0.0, 2.8005, 2.039388], [2.8005, 0.0, 6.118165], [0.0, 2.8005, 6.118165]]}, "structure_after_relaxing_A": {"symbols": ["O", "O", "O", "O", "O", "O", "O", "O", "O", "O", "O", "O", "Zr", "Ti", "Ti", "Zr", "Pb", "Pb", "Pb", "Pb"], "cell": [[5.601, 0.0, 0.0], [0.0, 5.601, 0.0], [0.002309, -0.0664, 8.231023]], "positions": [[1.211693, 1.617447, 8.211069], [3.920897, 1.213859, 0.119854], [1.682411, 4.320742, 8.111168], [4.391616, 3.917153, 0.019953], [0.121417, -0.126078, 2.113801], [2.680237, 2.893378, 2.001711], [1.59227, 1.083454, 4.135464], [4.481757, 1.553441, 3.995657], [1.121551, 3.981159, 4.235366], [4.011039, 4.451147, 4.095558], [5.481891, 0.059678, 6.117222], [2.923072, 2.641222, 6.229312], [0.0, -0.0, 0.0], [2.8005, 2.8005, -0.0], [0.001154, -0.0332, 4.115511], [2.801654, 2.7673, 4.115511], [2.769489, -0.056812, 2.067429], [0.032165, 2.824113, 2.048082], [2.83382, -0.009587, 6.163594], [-0.029857, 2.710488, 6.18294]]}}, {"material": "LaScO₃", "is_an_ordered_model_of_an_alloy": false, "strains_along_the_cell_vectors_in_the_plane_percent": [-2.3, -2.3], "principal_strains_in_the_plane_percent": [-2.3, -2.3], "strain_along_the_growth_percent": 1.93, "mean_bonds_A": {"Sc–O": 2.084}, "mean_B_O_B_angles_degrees": {"in the plane": 148.1, "across the plane": 150.8}, "electronic_permittivity_r2scan": 4.65, "share_of_exact_exchange": 0.215, "orbitals_of_the_edges_r2scan": {"valence": {"O 2p": 0.959, "Sc 3p": 0.005, "La 5p": 0.011, "La 5d": 0.019, "La 4f": 0.006}, "conduction": {"O 2p": 0.027, "Sc 3d": 0.633, "La 5d": 0.114, "La 4f": 0.225}}, "gap_eV": {"r²SCAN": 4.492, "HSE06": 5.822, "dielectric-dependent hybrid": 6.209, "that hybrid with spin–orbit coupling": 6.209}, "structure_before_relaxing_A": {"symbols": ["O", "O", "O", "O", "O", "O", "O", "O", "O", "O", "O", "O", "Sc", "Sc", "Sc", "Sc", "La", "La", "La", "La"], "cell": [[5.601, 0.0, 0.0], [0.0, 5.601, 0.0], [0.0, 0.0, 8.221101]], "positions": [[1.260225, 1.540275, -0.205545], [4.060725, 1.260225, 0.205545], [1.540275, 4.340775, -0.205545], [4.340775, 4.060725, 0.205545], [0.280026, 0.0, 2.055275], [2.520474, 2.8005, 2.055275], [1.260225, 1.540275, 4.316096], [4.060725, 1.260225, 3.905006], [1.540275, 4.340775, 4.316096], [4.340775, 4.060725, 3.905006], [-0.280026, 0.0, 6.165826], [3.080526, 2.8005, 6.165826], [0.0, 0.0, 0.0], [2.8005, 2.8005, 0.0], [0.0, 0.0, 4.110551], [2.8005, 2.8005, 4.110551], [2.8005, 0.0, 2.055275], [0.0, 2.8005, 2.055275], [2.8005, 0.0, 6.165826], [0.0, 2.8005, 6.165826]]}, "structure_after_relaxing_A": {"symbols": ["O", "O", "O", "O", "O", "O", "O", "O", "O", "O", "O", "O", "Sc", "Sc", "Sc", "Sc", "La", "La", "La", "La"], "cell": [[5.601, 0.0, 0.0], [0.0, 5.601, 0.0], [0.0, 0.0, 8.263131]], "positions": [[1.138598, 1.664897, 7.837797], [3.939098, 1.135603, 0.425334], [1.661902, 4.465397, 7.837797], [4.462402, 3.936103, 0.425334], [0.519027, 0.13991, 2.065783], [2.281473, 2.94041, 2.065783], [1.138598, 1.664897, 4.5569], [3.939098, 1.135603, 3.706231], [1.661902, 4.465397, 4.5569], [4.462402, 3.936103, 3.706231], [5.081973, -0.13991, 6.197349], [3.319527, 2.66059, 6.197349], [0.0, -0.0, 0.0], [2.8005, 2.8005, 0.0], [0.0, -0.0, 4.131566], [2.8005, 2.8005, 4.131566], [2.861946, -0.211623, 2.065783], [-0.061446, 2.588877, 2.065783], [2.739054, 0.211623, 6.197349], [0.061446, 3.012123, 6.197349]]}}], "superlattice": {"thicknesses_A": {"LaScO₃": 22.7, "PbZr₀.₅Ti₀.₅O₃": 26.8}, "atoms_held": [1, 3, 6, 8, 11, 14, 17, 20, 23, 26, 29, 31, 34, 36, 39, 42, 45, 48, 51, 53, 56, 59, 63, 66, 70, 73, 76, 79, 82, 85, 89, 92, 95, 98, 102, 105, 108, 111, 115, 118], "structure_before_relaxing_A": {"symbols": ["O", "O", "O", "O", "O", "O", "O", "O", "O", "O", "O", "O", "O", "O", "O", "O", "O", "O", "O", "O", "O", "O", "O", "O", "O", "O", "O", "O", "O", "O", "O", "O", "O", "Sc", "Sc", "Sc", "Sc", "Sc", "Sc", "Sc", "Sc", "Sc", "Sc", "Sc", "La", "La", "La", "La", "La", "La", "La", "La", "La", "La", "La", "O", "O", "O", "O", "O", "O", "O", "O", "O", "O", "O", "O", "O", "O", "O", "O", "O", "O", "O", "O", "O", "O", "O", "O", "O", "O", "O", "O", "O", "O", "O", "O", "O", "O", "O", "O", "O", "O", "O", "Zr", "Zr", "Zr", "Ti", "Ti", "Ti", "Ti", "Ti", "Ti", "Ti", "Zr", "Zr", "Zr", "Pb", "Pb", "Pb", "Pb", "Pb", "Pb", "Pb", "Pb", "Pb", "Pb", "Pb", "Pb", "Pb"], "cell": [[5.601, 0.0, 0.0], [0.0, 5.601, 0.0], [0.007504, -0.2158, 49.474435]], "positions": [[1.146102, 1.449097, 49.049101], [1.138598, 1.664897, 7.837797], [1.138598, 1.664897, 16.100928], [3.939098, 1.135603, 8.688465], [3.939098, 1.135603, 16.951596], [1.669406, 4.249597, 49.049101], [1.661902, 4.465397, 7.837797], [1.661902, 4.465397, 16.100928], [4.462402, 3.936103, 8.688465], [4.462402, 3.936103, 16.951596], [0.519027, 0.13991, 2.065783], [0.519027, 0.13991, 10.328914], [0.519027, 0.13991, 18.592045], [2.281473, 2.94041, 2.065783], [2.281473, 2.94041, 10.328914], [2.281473, 2.94041, 18.592045], [1.138598, 1.664897, 4.5569], [1.138598, 1.664897, 12.820031], [1.138598, 1.664897, 21.083162], [3.939098, 1.135603, 3.706231], [3.939098, 1.135603, 11.969362], [3.939098, 1.135603, 20.232493], [1.661902, 4.465397, 4.5569], [1.661902, 4.465397, 12.820031], [1.661902, 4.465397, 21.083162], [4.462402, 3.936103, 3.706231], [4.462402, 3.936103, 11.969362], [4.462402, 3.936103, 20.232493], [5.081973, 5.46109, 6.197349], [5.081973, 5.46109, 14.46048], [3.319527, 2.66059, 6.197349], [3.319527, 2.66059, 14.46048], [3.319527, 2.66059, 22.723611], [0.0, -0.0, -0.0], [5.601, -0.0, 8.263131], [5.601, -0.0, 16.526262], [2.8005, 2.8005, 8.263131], [2.8005, 2.8005, 16.526262], [5.601, -0.0, 4.131566], [5.601, -0.0, 12.394697], [5.601, -0.0, 20.657828], [2.8005, 2.8005, 4.131566], [2.8005, 2.8005, 12.394697], [2.8005, 2.8005, 20.657828], [2.861946, 5.389377, 2.065783], [2.861946, 5.389377, 10.328914], [2.861946, 5.389377, 18.592045], [5.539554, 2.588877, 2.065783], [5.539554, 2.588877, 10.328914], [5.539554, 2.588877, 18.592045], [2.739054, 0.211623, 6.197349], [2.739054, 0.211623, 14.46048], [0.061446, 3.012123, 6.197349], [0.061446, 3.012123, 14.46048], [0.061446, 3.012123, 22.723611], [1.209961, 1.667247, 24.761412], [1.21227, 1.600847, 32.992435], [1.214579, 1.534447, 41.223458], [3.921474, 1.197259, 24.90122], [3.923784, 1.130859, 33.132243], [3.926092, 1.064459, 41.363266], [3.920897, 1.213859, 0.119854], [1.68068, 4.370542, 24.661511], [1.682989, 4.304142, 32.892534], [1.685298, 4.237742, 41.123557], [4.392194, 3.900553, 24.801319], [4.394503, 3.834153, 33.032342], [4.396812, 3.767753, 41.263365], [4.391616, 3.917153, 0.019953], [0.121994, 5.458322, 26.895167], [0.124303, 5.391922, 35.12619], [0.126612, 5.325522, 43.357213], [2.680814, 2.876778, 26.783077], [2.683124, 2.810378, 35.0141], [2.685432, 2.743978, 43.245123], [1.592848, 1.066854, 28.91683], [1.595156, 1.000454, 37.147853], [1.597466, 0.934054, 45.378876], [4.482334, 1.536841, 28.777023], [4.484644, 1.470441, 37.008046], [4.486952, 1.404041, 45.239069], [1.122128, 3.964559, 29.016732], [1.124437, 3.898159, 37.247755], [1.126746, 3.831759, 45.478778], [4.011617, 4.434547, 28.876924], [4.013926, 4.368147, 37.107947], [4.016235, 4.301747, 45.33897], [5.48016, 0.109478, 22.667565], [5.482468, 0.043078, 30.898588], [5.484778, -0.023322, 39.129611], [5.487086, -0.089722, 47.360634], [2.92365, 2.624622, 31.010678], [2.925958, 2.558222, 39.241701], [2.928267, 2.491822, 47.472724], [5.601578, -0.0166, 24.781366], [5.603887, -0.083, 33.012389], [5.606196, -0.1494, 41.243412], [2.801078, 2.7839, 24.781366], [2.803386, 2.7175, 33.012389], [2.805695, 2.6511, 41.243412], [2.8005, 2.8005, 0.0], [5.602732, -0.0498, 28.896877], [5.60504, -0.1162, 37.1279], [5.60735, -0.1826, 45.358923], [2.802232, 2.7507, 28.896877], [2.804541, 2.6843, 37.1279], [2.80685, 2.6179, 45.358923], [2.770066, -0.073412, 26.848795], [2.772376, -0.139812, 35.079818], [2.774684, 5.394788, 43.310841], [0.032742, 2.807513, 26.829448], [0.035051, 2.741113, 35.060471], [0.03736, 2.674713, 43.291494], [2.832088, 0.040213, 22.713937], [2.834398, -0.026187, 30.94496], [2.836706, -0.092587, 39.175983], [2.839016, -0.158987, 47.407006], [5.571721, 2.693888, 30.964306], [5.57403, 2.627488, 39.195329], [5.576338, 2.561088, 47.426352]]}, "structure_after_relaxing_A": {"symbols": ["O", "O", "O", "O", "O", "O", "O", "O", "O", "O", "O", "O", "O", "O", "O", "O", "O", "O", "O", "O", "O", "O", "O", "O", "O", "O", "O", "O", "O", "O", "O", "O", "O", "Sc", "Sc", "Sc", "Sc", "Sc", "Sc", "Sc", "Sc", "Sc", "Sc", "Sc", "La", "La", "La", "La", "La", "La", "La", "La", "La", "La", "La", "O", "O", "O", "O", "O", "O", "O", "O", "O", "O", "O", "O", "O", "O", "O", "O", "O", "O", "O", "O", "O", "O", "O", "O", "O", "O", "O", "O", "O", "O", "O", "O", "O", "O", "O", "O", "O", "O", "O", "Zr", "Zr", "Zr", "Ti", "Ti", "Ti", "Ti", "Ti", "Ti", "Ti", "Zr", "Zr", "Zr", "Pb", "Pb", "Pb", "Pb", "Pb", "Pb", "Pb", "Pb", "Pb", "Pb", "Pb", "Pb", "Pb"], "cell": [[5.601, 0.0, 0.0], [0.0, 5.601, 0.0], [0.007504, -0.2158, 49.474435]], "positions": [[1.280348, 1.431527, 49.35404], [1.138598, 1.664897, 7.837797], [1.135938, 1.664472, 16.09856], [3.939098, 1.135603, 8.688465], [3.93049, 1.127122, 16.945887], [1.689796, 4.161566, 49.353376], [1.661902, 4.465397, 7.837797], [1.661578, 4.464832, 16.103863], [4.462402, 3.936103, 8.688465], [4.460946, 3.934128, 16.957956], [0.454644, 0.116334, 2.065309], [0.519027, 0.13991, 10.328914], [0.50312, 0.132815, 18.584589], [2.363188, 2.895764, 2.02769], [2.281473, 2.94041, 10.328914], [2.299774, 2.927218, 18.58964], [1.126007, 1.68289, 4.520211], [1.138598, 1.664897, 12.820031], [1.036247, 1.747576, 20.98252], [3.92046, 1.122704, 3.704385], [3.939098, 1.135603, 11.969362], [3.929576, 1.134865, 20.216522], [1.678657, 4.480956, 4.508063], [1.661902, 4.465397, 12.820031], [1.639786, 4.444592, 20.976948], [4.481109, 3.917951, 3.709459], [4.462402, 3.936103, 11.969362], [4.460518, 3.918745, 20.316925], [5.085278, 5.459529, 6.191175], [5.081973, 5.46109, 14.46048], [3.314498, 2.660301, 6.187547], [3.319527, 2.66059, 14.46048], [3.195088, 2.792755, 22.801502], [0.015486, -0.050889, -0.002817], [5.601, 0.0, 8.263131], [5.594634, 0.001239, 16.523766], [2.8005, 2.8005, 8.263131], [2.802356, 2.795467, 16.525264], [5.586413, 0.003365, 4.119333], [5.601, 0.0, 12.394697], [5.608588, 0.006159, 20.636307], [2.816356, 2.802833, 4.123682], [2.8005, 2.8005, 12.394697], [2.77598, 2.768053, 20.649456], [2.828811, 5.420185, 2.023689], [2.861946, 5.389377, 10.328914], [2.849211, 5.376545, 18.589708], [5.553178, 2.612338, 2.034435], [5.539554, 2.588877, 10.328914], [5.539662, 2.595734, 18.614591], [2.736512, 0.209283, 6.183297], [2.739054, 0.211623, 14.46048], [0.063311, 3.011062, 6.185513], [0.061446, 3.012123, 14.46048], [0.055255, 3.00454, 22.679718], [1.203384, 1.692118, 24.509042], [1.21227, 1.600847, 32.992435], [1.208968, 1.550047, 41.205391], [3.936843, 1.264441, 24.997399], [3.923784, 1.130859, 33.132243], [3.935388, 1.082984, 41.376681], [4.014988, 1.305124, 0.393354], [1.574775, 4.314039, 24.501799], [1.682989, 4.304142, 32.892534], [1.696444, 4.25328, 41.144968], [4.35732, 3.960153, 24.940111], [4.394503, 3.834153, 33.032342], [4.388286, 3.780478, 41.290452], [4.323402, 4.011246, 0.423913], [0.206571, 5.46393, 26.903614], [0.124303, 5.391922, 35.12619], [0.184631, 5.447297, 43.36815], [2.549264, 2.866111, 26.782703], [2.683124, 2.810378, 35.0141], [2.669057, 2.731764, 43.270768], [1.598335, 1.054502, 28.955343], [1.595156, 1.000454, 37.147853], [1.582351, 0.992047, 45.508248], [4.458073, 1.507386, 28.756968], [4.484644, 1.470441, 37.008046], [4.516758, 1.449196, 45.265997], [1.106106, 3.949046, 29.042995], [1.124437, 3.898159, 37.247755], [1.186735, 3.898086, 45.537185], [4.019471, 4.420605, 28.816831], [4.013926, 4.368147, 37.107947], [4.030173, 4.321399, 45.295313], [5.258276, -0.103059, 22.747387], [5.458465, 0.01629, 30.899148], [5.484778, -0.023322, 39.129611], [5.398807, -0.076756, 47.369951], [2.927712, 2.625005, 31.008486], [2.925958, 2.558222, 39.241701], [3.081836, 2.621164, 47.526677], [5.593497, 0.072548, 24.798595], [5.603887, -0.083, 33.012389], [5.603651, -0.169251, 41.264455], [2.859823, 2.832645, 24.710947], [2.803386, 2.7175, 33.012389], [2.799051, 2.633218, 41.252052], [2.754697, 2.769693, 0.032653], [5.625279, -0.025745, 28.902425], [5.60504, -0.1162, 37.1279], [5.584755, -0.212093, 45.431903], [2.801626, 2.767593, 28.875618], [2.804541, 2.6843, 37.1279], [2.821993, 2.591209, 45.386396], [2.812017, -0.036361, 26.886405], [2.772376, -0.139812, 35.079818], [2.733512, 5.342567, 43.315875], [0.066852, 2.889053, 26.844554], [0.035051, 2.741113, 35.060471], [0.028282, 2.565883, 43.298602], [2.770516, 0.07627, 22.653055], [2.854015, -0.005309, 30.954861], [2.836706, -0.092587, 39.175983], [2.785101, -0.29043, 47.436435], [5.579563, 2.725572, 30.975037], [5.57403, 2.627488, 39.195329], [5.581915, 2.44566, 47.419926]]}}, "run_times": ["r²SCAN relaxation of a strained layer in the DFT code, 4 runs (20 atoms): 40 to 67 s each on 16 vCPUs (AMD EPYC, Intel Xeon).", "r²SCAN bands and permittivity of a strained layer in the DFT code, 2 runs (20 atoms): 58 to 145 s each on 16 vCPUs (AMD EPYC, Intel Xeon).", "r²SCAN, HSE06, dielectric-dependent hybrid and spin–orbit levels of a strained layer in the DFT code, 2 runs (20 atoms): 162 to 291 s each on 16 vCPUs (AMD EPYC, Intel Xeon).", "r²SCAN relaxation of the superlattice (120 atoms): 566 s on 16 vCPUs (Intel Xeon)."]}